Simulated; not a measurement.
{"formula": "SmAu2In", "space_group": "Fm-3m", "property": "surface energy and work function", "of": {"face": "(1 1 1)", "terminations": ["In, with Au at 1.01 Å beneath it as cut", "Au, with Sm at 1.02 Å beneath it as cut"]}, "method": {"name": "r²SCAN on a slab", "program": "our DFT code", "known_error": "In our r²SCAN tests, work functions were 0.2 eV too low on average and up to 0.7 (37 faces of 16 crystals), and five elements' mean surface energies within 21% of measurement; compounds' are untested."}, "notes": ["The surface stress is rough: in our test on one face of a metal, it went from 0.8 to 1.9 N/m with the mesh and the thickness.", "The cut breaks 18.7 Au–In (3.04 Å), 14.0 Au–Au (3.51 Å), 14.0 Sm–In (3.51 Å) and 9.4 Sm–Au (3.04 Å) bonds per nm², for the two new faces together.", "The slab's two sides differ, so its energy and stress are their means, and any pair of numbers is in the order of the terminations.", "The slab is bare and stoichiometric. A learned potential (PET-OMat) chose its cut and starting positions, from which r²SCAN relaxed it, with its middle held. A reconstruction may have been missed, and no other thickness was tried.", "The values leave out spin–orbit coupling.", "The remaining notes are on the crystal's structure and ground state.", "Sm is calculated as trivalent, with its 4f electrons held in the core, so their moment and levels are left out. Its PAW file is pslibrary's, regenerated with an added f projector that was set by agreement with VASP.", "The ground state's values with spin–orbit coupling are our DFT code's without it, plus the changes that VASP finds in r²SCAN, since our DFT code can't add it with our PAW files that hold 4f electrons in the core."], "values": {"mean_surface_energy_J_per_m2": 1.06, "work_function_eV": [4.42, 4.16], "mean_tensile_surface_stress_averaged_over_directions_N_per_m": 1.4, "outer_atoms_move_out_from_slab_middle_A": [{"In": -0.17}, {"Au": -0.34}]}, "structure": {"cell": {"a": 7.026}, "sites": [["Sm", "4a", 0, 0, 0], ["Au", "8c", 0.25, 0.25, 0.25], ["In", "4b", 0.5, 0.5, 0.5]], "relaxed_in": "r²SCAN", "starting_structure": "a measured one from the Crystallography Open Database", "slab": {"atoms": 16, "thickness_A": 16.2, "surface_cell": {"a": 4.97, "b": 4.97, "gamma": 120.0}}}, "ground_state": {"method": "r²SCAN", "program": "our DFT code", "energy_above_hull_meV_per_atom": 0, "magnetic_order_without_4f_moments": "none"}, "notes_on_the_results": {"notes": ["Another cut of this face gives 1.05 J/m²."]}, "run_times": {"this_property": ["The learned potential PET-OMat, first guess at the structure, which DFT may not use (4 atoms): 6 s on 4 vCPUs (AMD EPYC).", "The learned potential PET-OMat, screening and relaxations of candidate slabs, 3 runs (at most 112 atoms): from 25 s (1 face) to 1.8 min (8 faces) on 16 vCPUs (AMD EPYC), summing to 2.7 min.", "Our DFT code, r²SCAN relaxation in a fixed cell, 5 runs (cell with vacuum): from 21 s (16 atoms, 64 k-points, 4 steps) to 1.8 min (32 atoms, 40 k-points, 7 steps) on 16 vCPUs (Intel Xeon), summing to 3.7 min.", "Our DFT code, r²SCAN single point, 5 runs: from 27 s (16 atoms, 121 k-points, cell with vacuum) to 69 s (32 atoms, 77 k-points, cell with vacuum) on 16 vCPUs, summing to 3.4 min.", "Our DFT code, r²SCAN single point, 4 runs: from 53 s (4 atoms, 1,936 k-points) to 1.9 min (4 atoms, 2,376 k-points) on 4 vCPUs (Intel Xeon), summing to 5.7 min.", "Together these used 3.0 vCPU-hours.", "These runs were for 5 cuts of its faces together."]}}